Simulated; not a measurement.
{"formula": "Cs2AgScF6", "space_group": "Fm-3m", "property": "Bader charges", "method": {"name": "r²SCAN, with Bader's analysis of the density", "program": "our DFT code", "known_error": "In our tests on over 100 crystals, our DFT code's and VASP's mean charges of an element differed by 0.01 e in the median, and by about 0.3 e at most, in perchlorates, where our DFT code's match a calculation with all the electrons."}, "notes": ["A Bader charge is not an oxidation state: in a salt it's usually smaller, and in an alloy it also counts how the atoms share the space.", "Our own script averages the atoms' charges, and gives any maximum of the density on a bond between two like atoms of a non-metal or metalloid to those atoms.", "The remaining notes are on the crystal's structure and ground state.", "r²SCAN puts Cu's and Ag's filled d levels too high, so such a compound's gap is typically 1 to 2 eV too narrow, and can close."], "values": {"mean_charges_e": {"Cs": 0.92, "Ag": 0.8, "Sc": 2.22, "F": -0.81}, "mean_basin_volumes_Å3": {"Cs": 32.2, "Ag": 19.1, "Sc": 8.1, "F": 14.8}}, "structure": {"cell": {"a": 8.973}, "sites": [["Cs", "8c", 0.25, 0.25, 0.25], ["Ag", "4a", 0, 0, 0], ["Sc", "4b", 0.5, 0.5, 0.5], ["F", "24e", 0.2745, 0, 0]], "relaxed_in": "r²SCAN", "starting_structure": "a calculated one from the Materials Project"}, "ground_state": {"method": "r²SCAN", "program": "our DFT code", "energy_above_hull_meV_per_atom": 0, "magnetic_order": "none"}, "run_times": {"this_property": ["Our DFT code, r²SCAN single point with Bader charges (10 atoms, 6×6×6 k-mesh): 9 s on 4 vCPUs (Intel Xeon)."]}}